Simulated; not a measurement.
{"formula": "Rb3PdH5", "space_group": "P4/mbm", "property": "spin–orbit splittings at the band edges", "method": {"name": "r²SCAN with spin–orbit coupling", "program": "dft", "known_error": "In our tests on 11 semiconductors with no atom heavier than tellurium, r²SCAN's split-off energies were typically 5% under the measured ones (in Carrier and Wei, arXiv:cond-mat/0403409), while its gaps are usually too narrow, and its spin splittings have had only one test against measurement (Sakano et al., arXiv:1205.3005)."}, "notes": ["The bands, and so the gap, were made self-consistent with spin–orbit coupling, with no atom moved.", "The crystal has an inversion, which with time reversal keeps every level twofold, so no band's spins are split.", "The remaining notes are on the crystal's structure and ground state.", "The gap in r²SCAN is typically 20 to 30% too narrow, by our tests."], "structure": {"cell": {"a": 7.727, "c": 6.024}, "sites": [["Rb", "2a", 0, 0, 0], ["Rb", "4h", 0.1841, 0.6841, 0.5], ["Pd", "2d", 0, 0.5, 0], ["H", "2b", 0, 0, 0.5], ["H", "8k", 0.3922, 0.8922, 0.1911]], "relaxed_in": "r²SCAN", "starting_structure": "a measured one, of the deuterated compound, from the Crystallography Open Database"}, "values": {"r²SCAN_gap_without_the_coupling_eV": 3.07, "r²SCAN_gap_with_the_coupling_eV": 3.05, "valence_top_at": "Z", "conduction_bottom_at": "Z", "valence_spin_splitting_meV": 0, "valence_spin_splitting_coefficient_α_eV_Å": 0, "conduction_spin_splitting_meV": 0, "conduction_spin_splitting_coefficient_α_eV_Å": 0}, "ground_state": {"method": "r²SCAN", "program": "dft", "energy_above_hull_meV_per_atom": 0, "magnetic_order": "none"}, "notes_on_the_results": {"notes": ["Without the coupling, neither edge is a threefold level that lies clear of the other bands, so no split-off energy is given."]}, "run_times": {"this_property": ["r²SCAN+SOC single point with band energies (18 atoms, 36 k-points, with a search for the band edges over many further k-points): 12 s on 16 vCPUs (AMD EPYC)."]}}